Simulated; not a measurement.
{"formula": "C19H17N", "space_group": "P2_1", "property": "electric field gradients and quadrupole couplings", "method": {"name": "r²SCAN+rVV10", "program": "dft", "known_error": "In our tests on 74 crystals, 83 quadrupole couplings of various elements lay typically 10% from the measured ones, and within 25% four times in five, though small ones can be far off."}, "notes": ["The gradients are for atoms at rest. Vzz is the tensor's principal value of largest size. A coupling is the size of eQVzz/h, for the isotope's tabulated quadrupole moment Q (Stone, IAEA, INDC(NDS)-0833, 2021). A site's number counts its element's sites in the structure's order.", "Our tests had no ²H, and no ¹⁴N in a molecule. Where water or a CH₃, NH₃ or NH₄ group turns, a measured coupling is an average, and can be far smaller.", "The remaining notes are on the crystal's structure and ground state.", "In a crystal of molecules, the gap in r²SCAN+rVV10 was typically 35 to 45% narrower than by G₀W₀ in our tests."], "values": {"sites": {"C1": {"Vzz_1e21_V_per_m2": 2.88, "asymmetry": 0.13}, "C2": {"Vzz_1e21_V_per_m2": 2.5, "asymmetry": 0.1}, "C3": {"Vzz_1e21_V_per_m2": 2.83, "asymmetry": 0.23}, "C4": {"Vzz_1e21_V_per_m2": 2.98, "asymmetry": 0.26}, "C5": {"Vzz_1e21_V_per_m2": 3.14, "asymmetry": 0.09}, "C6": {"Vzz_1e21_V_per_m2": 3.1, "asymmetry": 0.08}, "C7": {"Vzz_1e21_V_per_m2": 0.91, "asymmetry": 0.25}, "C8": {"Vzz_1e21_V_per_m2": 2.82, "asymmetry": 0.31}, "C9": {"Vzz_1e21_V_per_m2": 2.64, "asymmetry": 0.45}, "C10": {"Vzz_1e21_V_per_m2": 3.07, "asymmetry": 0.13}, "C11": {"Vzz_1e21_V_per_m2": 3.06, "asymmetry": 0.09}, "C12": {"Vzz_1e21_V_per_m2": 1.86, "asymmetry": 0.45}, "C13": {"Vzz_1e21_V_per_m2": 2.92, "asymmetry": 0.22}, "C14": {"Vzz_1e21_V_per_m2": 3.17, "asymmetry": 0.1}, "C15": {"Vzz_1e21_V_per_m2": 3.12, "asymmetry": 0.16}, "C16": {"Vzz_1e21_V_per_m2": 2.88, "asymmetry": 0.06}, "C17": {"Vzz_1e21_V_per_m2": 3.09, "asymmetry": 0.14}, "C18": {"Vzz_1e21_V_per_m2": 2.75, "asymmetry": 0.3}, "C19": {"Vzz_1e21_V_per_m2": 3.4, "asymmetry": 0.12}, "H1": {"Vzz_1e21_V_per_m2": 2.85, "asymmetry": 0.05, "isotope": "2H", "quadrupole_coupling_size_MHz": 0.197, "highest_NQR_line_MHz": 0.15}, "H2": {"Vzz_1e21_V_per_m2": 2.79, "asymmetry": 0.03, "isotope": "2H", "quadrupole_coupling_size_MHz": 0.193, "highest_NQR_line_MHz": 0.146}, "H3": {"Vzz_1e21_V_per_m2": 2.9, "asymmetry": 0.05, "isotope": "2H", "quadrupole_coupling_size_MHz": 0.2, "highest_NQR_line_MHz": 0.153}, "H4": {"Vzz_1e21_V_per_m2": 2.87, "asymmetry": 0.07, "isotope": "2H", "quadrupole_coupling_size_MHz": 0.199, "highest_NQR_line_MHz": 0.152}, "H5": {"Vzz_1e21_V_per_m2": 2.85, "asymmetry": 0.06, "isotope": "2H", "quadrupole_coupling_size_MHz": 0.197, "highest_NQR_line_MHz": 0.151}, "H6": {"Vzz_1e21_V_per_m2": 2.57, "asymmetry": 0.07, "isotope": "2H", "quadrupole_coupling_size_MHz": 0.177, "highest_NQR_line_MHz": 0.136}, "H7": {"Vzz_1e21_V_per_m2": 2.85, "asymmetry": 0.02, "isotope": "2H", "quadrupole_coupling_size_MHz": 0.197, "highest_NQR_line_MHz": 0.149}, "H8": {"Vzz_1e21_V_per_m2": 2.89, "asymmetry": 0.06, "isotope": "2H", "quadrupole_coupling_size_MHz": 0.2, "highest_NQR_line_MHz": 0.153}, "H9": {"Vzz_1e21_V_per_m2": 2.83, "asymmetry": 0.07, "isotope": "2H", "quadrupole_coupling_size_MHz": 0.196, "highest_NQR_line_MHz": 0.15}, "H10": {"Vzz_1e21_V_per_m2": 2.82, "asymmetry": 0.04, "isotope": "2H", "quadrupole_coupling_size_MHz": 0.195, "highest_NQR_line_MHz": 0.148}, "H11": {"Vzz_1e21_V_per_m2": 2.87, "asymmetry": 0.06, "isotope": "2H", "quadrupole_coupling_size_MHz": 0.199, "highest_NQR_line_MHz": 0.152}, "H12": {"Vzz_1e21_V_per_m2": 2.87, "asymmetry": 0.04, "isotope": "2H", "quadrupole_coupling_size_MHz": 0.198, "highest_NQR_line_MHz": 0.151}, "H13": {"Vzz_1e21_V_per_m2": 2.87, "asymmetry": 0.05, "isotope": "2H", "quadrupole_coupling_size_MHz": 0.198, "highest_NQR_line_MHz": 0.151}, "H14": {"Vzz_1e21_V_per_m2": 2.55, "asymmetry": 0.07, "isotope": "2H", "quadrupole_coupling_size_MHz": 0.176, "highest_NQR_line_MHz": 0.135}, "H15": {"Vzz_1e21_V_per_m2": 2.86, "asymmetry": 0.07, "isotope": "2H", "quadrupole_coupling_size_MHz": 0.198, "highest_NQR_line_MHz": 0.152}, "H16": {"Vzz_1e21_V_per_m2": 2.84, "asymmetry": 0.06, "isotope": "2H", "quadrupole_coupling_size_MHz": 0.197, "highest_NQR_line_MHz": 0.151}, "H17": {"Vzz_1e21_V_per_m2": 2.87, "asymmetry": 0.05, "isotope": "2H", "quadrupole_coupling_size_MHz": 0.199, "highest_NQR_line_MHz": 0.151}, "N": {"Vzz_1e21_V_per_m2": -9.33, "asymmetry": 0.31, "Vzz_axis": "at 51° to its shortest bond (to C)", "isotope": "14N", "quadrupole_coupling_size_MHz": 4.61, "highest_NQR_line_MHz": 3.81}}}, "structure": {"cell": {"a": 7.96, "b": 7.621, "c": 11.265, "beta": 97.21}, "sites": [["C", "2a", 0.0474, 0, 0.3981], ["C", "2a", 0.0558, 0.8514, 0.321], ["C", "2a", 0.0954, 0.2982, 0.75], ["C", "2a", 0.1088, 0.588, 0.6002], ["C", "2a", 0.1069, 0.9124, -0.0002], ["C", "2a", 0.1521, 0.8532, 0.8911], ["C", "2a", 0.1729, 0.4415, 0.3157], ["C", "2a", 0.1943, 0.0543, 0.473], ["C", "2a", 0.2145, 0.7645, 0.3193], ["C", "2a", 0.2456, 0.3856, 0.7454], ["C", "2a", 0.2165, 0.0208, 0.0726], ["C", "2a", 0.2253, 0.6, 0.2452], ["C", "2a", 0.2527, 0.5316, 0.6695], ["C", "2a", 0.3028, 0.9074, 0.8533], ["C", "2a", 0.3449, 0.9683, 0.4694], ["C", "2a", 0.3549, 0.8255, 0.3913], ["C", "2a", 0.3713, 0.0688, 0.0374], ["C", "2a", 0.4145, 0.0149, 0.9265], ["C", "2a", 0.422, 0.5651, 0.1104], ["H", "2a", -0.0122, 0.8718, 0.0286], ["H", "2a", 0.0432, 0.4549, 0.3366], ["H", "2a", 0.0702, 0.7642, 0.8357], ["H", "2a", 0.0944, 0.1852, 0.8081], ["H", "2a", 0.113, 0.7003, 0.5415], ["H", "2a", 0.1394, 0.6123, 0.1613], ["H", "2a", 0.1831, 0.3211, 0.2647], ["H", "2a", 0.1832, 0.0639, 0.1583], ["H", "2a", 0.1853, 0.1642, 0.5332], ["H", "2a", 0.257, 0.4301, 0.3996], ["H", "2a", 0.3597, 0.3403, 0.7993], ["H", "2a", 0.3376, 0.8658, 0.7677], ["H", "2a", 0.3723, 0.598, 0.6653], ["H", "2a", 0.3218, 0.6005, 0.0378], ["H", "2a", 0.457, 1.0083, 0.5279], ["H", "2a", 0.4591, 0.1498, 0.0951], ["H", "2a", 0.4754, 0.7609, 0.3879], ["N", "2a", 0.3969, 0.5659, 0.2196]], "relaxed_in": "r²SCAN+rVV10", "starting_structure": "a measured one from the Crystallography Open Database"}, "ground_state": {"method": "r²SCAN+rVV10", "program": "dft", "energy_above_hull_meV_per_atom": 158, "magnetic_order": "none"}, "notes_on_the_results": {"notes": ["By Löwdin's projections, N's p orbital along the axis of Vzz holds 1.60 electrons, and the two across it 1.14 each on average. These counts move charge from anions to cations, so they compare only between sites with like neighbours, and to about 0.03 electron. In our tests such counts followed large changes of a gradient, but not always those of about 10%.", "The remaining notes are on the crystal's structure and ground state.", "Its volume ends 8% smaller than in the measured structure from which it began. The calculation leaves out thermal and zero-point expansion."]}, "run_times": {"this_property": ["r²SCAN+rVV10 single point with electric field gradients (74 atoms, 60 k-points): 34 s on 16 vCPUs (Intel Xeon).", "r²SCAN+rVV10 single point (74 atoms, 60 k-points): 80 s on 16 vCPUs (Intel Xeon).", "Together these used 30 vCPU-minutes."]}}